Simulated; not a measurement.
{"formula": "Sr3Cu9Si2", "space_group": "Immm", "property": "optical response and colour of a metal", "method": {"name": "r²SCAN", "program": "dft", "known_error": "In our tests on 21 metals, its reflectance near 633 nm missed the measured one by 4 percentage points in the median, but by 19 to 28 in copper, TiN and AuAl₂, and in an earlier test by 38 in VN."}, "notes": ["The spectrum is that of independent particles, without local fields or spin–orbit coupling. The free electrons' damping isn't calculated, but taken as 0.1 eV. The transitions between bands are smeared by 0.1 eV, and their lifetimes, which would smooth peaks and dips, are left out.", "A reflectance is a flat surface's at normal incidence, and the colour is that of its mirror reflection in daylight. They and ε are means over polarisations. The film is free-standing and has that mean ε, and the sunlight is AM1.5G. The sphere is far smaller than the wavelength, and a value for a range is a mean over photon energy.", "r²SCAN puts the filled d bands of Cu too high, so any transitions from them begin too low, in a true metal by some tenths of an eV.", "The lowest plasmon is taken as the first energy at which ε₁ rises through zero with an ε₂ under 2, or under 5 if that zero is sharp. The strongest peak of energy loss can lie far higher. Over 8 eV ε₁ often grazes zero, so the plasmon can be many eV wide, and another zero could have counted. Its energy hasn't been tested against measurement."], "structure": {"cell": {"a": 4.144, "b": 10.191, "c": 12.073}, "sites": [["Sr", "2a", 0, 0, 0], ["Sr", "4i", 0, 0, 0.3059], ["Cu", "2d", 0.5, 0, 0.5], ["Cu", "8l", 0, 0.2878, 0.1024], ["Cu", "8l", 0, 0.291, 0.3069], ["Si", "4h", 0, 0.2387, 0.5]], "relaxed_in": "r²SCAN", "starting_structure": "a calculated one from the Alexandria database"}, "values": {"unscreened_plasma_energy_of_free_electrons_eV": 4.3, "least_unscreened_plasma_energy_over_polarisations_eV": 2.46, "polarisation_of_plasmon_and_onset": "along c", "lowest_plasmon_eV": 11.86, "interband_onset_eV": null, "reflectance_percent": {"450 nm": 46, "550 nm": 56, "633 nm": 59, "650 nm": 60}, "permittivity_at_633_nm": {"ε1": -6.0, "ε2": 13}, "interband_ε2": {"0.5 eV": 41, "0.75 eV": 28, "1 eV": 27, "1.25 eV": 26, "1.5 eV": 20, "2 eV": 12, "3 eV": 7.0, "5 eV": 4.6}, "plasmonic_quality_−ε1/ε2_at_633_nm": 0.47, "colour_CIELAB": {"L*": 80, "a*": 0, "b*": 9, "C*": 9}, "sunlight_absorbed_by_an_opaque_piece_percent": 40, "daylight_through_a_10_nm_film_percent": 37, "width_of_hyperbolic_range_eV": 0.0, "absorption_of_a_small_sphere_in_water_um2_per_um3": {"400 to 700 nm": 27, "700 to 1350 nm": 5.6}, "mean_interband_ε2_from_800_to_2500_nm": 27}, "ground_state": {"method": "r²SCAN", "program": "dft", "energy_above_hull_meV_per_atom": 86, "magnetic_order": "none"}, "notes_on_the_results": {"notes": ["The free electrons' plasma energy is 4.30 eV (4.8 along a, 2.5 along b and 5.1 along c). The plasmon is given for light polarised along c, where the crystal conducts best. That polarisation's ε₁ first rises through zero at 3.42 eV, but with an ε₂ of 5.3 that is too damped to count as a plasmon. The lowest zero that is sharp, or has little loss, is the plasmon at 11.86 eV.", "For light polarised along c, the ε₂ of the transitions between bands is already over 1 at 0.3 eV, the lowest energy that is looked at, so no onset is given. A clear window, in which it stays under 1 just above the plasmon, is looked for only where the plasmon lies under 5 eV.", "At 633 nm, by axis, ε is −7.6 + 14i along a, −0.30 + 15i along b and −10 + 10i along c. Depending on the polarisation, it reflects 61% along a, 49% along b and 68% along c, a contrast of 19 points.", "The absorption of a small sphere of it in water has no strong, clear peak between 0.5 and 5 eV, but rises to 97 μm² per μm³ by 5 eV. The sphere's plasmon needs ε₁ near −3.5 and a small ε₂.", "From 4.00 eV to 5.65 eV, ε₁ is negative for one polarisation and positive for another, and that is the widest of several such stretches. But to count as hyperbolic it has to be larger in size than ε₂ in both, and no such range is 0.05 eV wide. Within that stretch it comes nearest at 4.56 eV, where ε is −2.7 + 5.0i along a, 0.75 + 5.6i along b and −2.3 + 6.6i along c."]}, "run_times": {"this_property": ["r²SCAN single point with independent-particle optics (14 atoms, 288 k-points, 144-point k-mesh for the optics, 197 bands, k·p interpolation between the k-points): 3.7 min on 4 vCPUs (Intel Xeon)."]}}